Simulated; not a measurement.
{"formula": "CaF2", "space_group": "Fm-3m", "property": "the optical frequencies, with the atoms that move in each", "method": {"name": "lattice dynamics at Γ, starting from the crystal as relaxed in OFR2", "program": "VASP 6.6.1", "run_in": "OFR2", "as_run": ["VASP calculated the vibrations at Γ from displacements in OFR2, for the relaxed crystal."], "in_general": "The harmonic frequencies at the zone centre of the primitive cell are calculated in the ground state's own method and magnetic order, for a metal or an insulator. They leave out the longitudinal shift, anharmonicity and the rest of the zone, so they can't show that a crystal is stable. Against 15 or more crystals' measurements, r²SCAN's and HSE06's highest frequency was typically 2 or 3% off, more if soft. Our DFT code gives the force constants, or VASP the forces on displaced atoms, from which our own scripts take them. The scripts impose the crystal's symmetry and the acoustic sum rule, and find the modes."}, "notes": ["VASP calculated the vibrations at Γ from displacements in OFR2, for the relaxed crystal."], "values": {"lowest_optical_vibration_at_Γ_in_cm⁻¹": 258, "highest_vibration_at_Γ_without_the_longitudinal_shift_in_cm⁻¹": 326}, "structure": {"cell": {"a": 5.405}, "sites": [["Ca", "4a", 0, 0, 0], ["F", "8c", 0.25, 0.25, 0.25]], "relaxed_in": "OFR2", "starting_structure": "a measured one from the Crystallography Open Database"}, "notes_on_the_results": {"notes": ["Optical vibrations at Γ in cm⁻¹, each with the element that has the largest share of its kinetic energy: 258 (×3, 51% F), 326 (×3, 100% F). In a polar crystal these are the transverse frequencies.", "Each element's frequency in cm⁻¹, if one of its atoms moved in every primitive cell, all in step, with the other atoms held, as a root mean square over sites and directions: Ca 180 and F 265. That leaves out the forces between an atom and its own copies, the nearest 3.8 Å away, so an atom that moved alone could be far faster. The root mean square of all the frequencies at Γ, with the three acoustic ones as zero, is 240 cm⁻¹."]}, "run_times": {"this_calculation": ["VASP, OFR2 forces in one displaced cell for Γ phonons, 4 runs (3 atoms, 6×6×6 k-mesh): 18 to 51 s each on 16 vCPUs, summing to 1.8 min."]}}